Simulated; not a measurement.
{"title": "On bare rutile TiO₂(110), WCl₆ converts the oxide: one Ti atom leaves with Cl ligands, and the rest of the reagent stays", "sort": "conversion", "process": "A model of a step in thermal atomic layer etching. Materials and reagents are varied systematically, so this pair needn't be a known or workable etch.", "surface": "bare rutile TiO₂(110). The reacting atom is one of the top Ti atoms, chosen for its low coordination. It starts with 5 O as neighbours.", "notation": "Each energy is that of its equation's right side less the left, so it's negative where energy is released. What isn't in square brackets is a gas.", "series": [{"series": "On oxides, WCl₆ converts the oxide: a metal atom leaves with Cl ligands, and the rest of the reagent stays", "what_changes": "the surface", "here": "bare rutile TiO₂(110)"}, {"series": "On the (110) face of a rutile dioxide, WCl₆ converts the oxide: a metal atom leaves with Cl ligands, and the rest of the reagent stays", "what_changes": "the compound", "here": "TiO₂"}, {"series": "On bare rutile TiO₂(110), a reagent converts the oxide: one Ti atom leaves with Cl ligands, and the rest of the reagent stays", "what_changes": "the reagent", "here": "WCl₆"}], "method": {"slab": "The slab was cut from the bulk crystal, with 3 trilayers, of which the lowest is held. Its back has split water, which stands in for the crystal below. For this record DFT relaxed all but the 54 held atoms of the slab's 126 (Ti₃₆H₁₂O₇₈), in a periodic cell of 10.97 by 10.97 Å at 72° (1.15 nm²) that is 30 Å high.", "dft": "Plane-wave PAW DFT in our DFT code, with a cutoff of 570 eV (around which the plane waves fade out), the Γ point alone, Gaussian smearing of 0.02 eV and a dipole correction. Each gas is one molecule in a box, at the same cutoff. Structures were converged on r²SCAN+rVV10's own forces, to 0.03 eV/Å unless a doubt says otherwise, by our optimiser, in which a learned potential only chooses the next point. Each energy is then a single point with a search for lower electronic states, magnetic ones included. The values in HSE06-D3(BJ), rev-vdW-DF2, RPBE and ωB97M-V are such single points on r²SCAN+rVV10's structures, and not those methods' own minima or saddles. RPBE has no dispersion term, so can put a state that dispersion binds, as it does a large adsorbed molecule, far too high.", "search": "Each changed surface was searched with the potential PET-MAD-S 1.6, learned from r²SCAN without spin, with D3(BJ) added, in 432 relaxations from random starts, short hot dynamics, ligands placed anew and hops of anions. Only forms in which every ligand is whole and bonded to some metal atom or the new centre, and no other metal atom has moved by over 1.6 Å, were counted. Those counts include a deeper search, from new starts and with more moves of anions, for the surface with 1 W in place of its Ti atom, and 2 Cl adsorbed. Molecules' shapes and spins were searched with the learned potential OrbMol-v2. DFT relaxed the lowest one or few of each, and its own lowest is given. A lower form may exist."}, "known_errors": ["This sort of step hasn't been checked against measurements on surfaces.", "A search with twice the effort and another seed led DFT to a form of one of the changed surfaces over 0.1 eV lower in 11 of 46 repeated cases (by up to 1.33 eV). Those repeats were made without any deeper search. On halides, slabs with 1.5 to 2.1 times the atoms changed 12 cases' energies by 0.076 eV on average (2.1% of their mean size), and by at most 0.22. VASP, on the same structures and where it found the same total moments, changed 26 cases' energies by 0.035 eV on average (1.3% of their mean size), and by at most 0.18. A finer k-mesh changed 24 cases' energies by 0.007 eV on average (0.2% of their mean size), and by at most 0.08.", "With two or more ligands on the atom, one search alone can miss a far lower form. ", "Molecules and crystals passed our check of the changes between like cases, against measured or tabulated enthalpies, which include the vibrations that these energies lack. r²SCAN+rVV10's mean errors, with their shares of the enthalpies' mean size, were 0.17 eV (5%) for 19 sublimations of halides, 0.10 eV (9%) for 13 gaseous dimers and adducts, 0.31 eV (33%) for 9 gas reactions that each exchange two to four F for Cl (half of it from InF₃ alone) and 0.33 eV (35%) for 4 reactions that form gaseous acetylacetonates. In the first two groups its values mostly lie above the enthalpies. On r²SCAN+rVV10's structures the four shares were 4, 8, 50 and 52% in HSE06-D3(BJ); 11, 10, 39 and 46% in rev-vdW-DF2; 43, 42, 41 and 53% in RPBE; 4, 5, 35 and 24% in ωB97M-V.", "Energies are electronic ones, extrapolated to no smearing, with no zero-point, thermal or entropy terms and no spin–orbit coupling. They hold for this slab and coverage, and the slab's size wasn't varied for this case.", "These are differences between minima. No barrier was calculated, nor any decomposition of the ligands, and each gas is the one written molecule, though some would condense or form larger ones.", "A conversion counts from the free reagent and the bare surface, so it includes the binding of all that stays. The merely adsorbed reagent may lie far lower, so a negative value doesn't show that the oxide is etched."], "doubts": ["Some of these results are doubtful; see the notes after them."], "values": [{"quantity": "energy of the conversion", "definition": "[the starting surface] + WCl₆ → [the surface with 1 W in place of its Ti atom, and 2 Cl adsorbed] + TiCl₄", "eV": {"r²SCAN+rVV10": -1.33, "HSE06-D3(BJ)": -1.37, "rev-vdW-DF2": -1.1, "RPBE": -0.49, "ωB97M-V": -1.56}, "agreement": "The 4 methods with dispersion agree on the sign, and span 0.46 eV, or 35% of r²SCAN+rVV10's value. RPBE, without dispersion, has the same sign as r²SCAN+rVV10."}], "states": {"about": "All of these are r²SCAN+rVV10's, unless a key names another method. An atom's number is its place in the cell, and a bonded neighbour is any atom within about 1.3 times the sum of the covalent radii. A slab's gap and edges are those of the whole thin slab at its k-points, surface states and underside included, so they aren't the material's own. Where a molecule has no bound empty level, its LUMO is a state of its box. The dipole is the whole cell's, and is positive where its positive end is on top. Numbers differ from state to state. Positions are those of the reacting atom, its ligands and their bonded neighbours, or of the atoms around a vacancy, with the vacuum along +z.", "each": [{"state": "the starting surface", "formula": "Ti₃₆H₁₂O₇₈", "bonded_neighbours_Å": {"Ti98": "O86 1.79, O110 1.94, O109 1.94, O119 1.94, O118 1.94"}, "bonds_that_tie_it_to_the_surface_Å": {"Ti98": [1.79, 1.94, 1.94, 1.94, 1.94]}, "bader_charges_e": {"Ti98": 2.33}, "gap_eV": {"r²SCAN+rVV10": 2.27, "HSE06-D3(BJ)": 3.43}, "band_edges_from_the_vacuum_eV": {"r²SCAN+rVV10": {"highest_filled": -7.53, "lowest_empty": -5.26}, "HSE06-D3(BJ)": {"highest_filled": -8.27, "lowest_empty": -4.84}}, "dipole_e_Å": -0.52, "positions_Å": "O86 2.40 1.74 12.84; Ti98 2.40 1.73 14.64; O109 0.49 1.84 14.97; O110 2.87 3.58 14.97; O118 1.93 -0.13 14.95; O119 4.31 1.62 14.95"}, {"state": "WCl₆", "formula": "WCl₆", "bonded_neighbours_Å": {"W1": "Cl2 2.29, Cl6 2.29, Cl4 2.29, Cl7 2.29, Cl5 2.29, Cl3 2.29"}, "bader_charges_e": {"W1": 2.55, "Cl7": -0.42}}, {"state": "the surface with 1 W in place of its Ti atom, and 2 Cl adsorbed", "formula": "Ti₃₅WH₁₂O₇₈Cl₂", "other_starts_relaxed_by_dft_lie_higher_by_eV": [0.27, 0.4], "bonded_neighbours_Å": {"W126": "O108 1.85, O117 1.86, O109 1.95, O118 1.96, O86 1.97, Cl128 2.29"}, "bonds_that_tie_it_to_the_surface_Å": {"W126": [1.85, 1.86, 1.95, 1.96, 1.97]}, "ligands'_bonds_to_metal_atoms_Å": ["Cl: Cl127–Ti97 2.21", "Cl: Cl128–W126 2.29"], "bader_charges_e": {"W126": 3.08, "Cl127": -0.49, "Cl128": -0.46, "sum over the ligands": -0.95}, "gap_eV": {"r²SCAN+rVV10": 2.14, "HSE06-D3(BJ)": 3.24}, "band_edges_from_the_vacuum_eV": {"r²SCAN+rVV10": {"highest_filled": -7.83, "lowest_empty": -5.7}, "HSE06-D3(BJ)": {"highest_filled": -8.59, "lowest_empty": -5.35}}, "dipole_e_Å": -0.71, "positions_Å": "O86 2.42 1.75 12.93; Ti97 -0.10 -0.11 15.01; O108 0.53 1.90 14.87; O109 2.86 3.60 14.83; O117 2.01 -0.11 14.86; O118 4.33 1.60 14.82; W126 2.38 1.71 14.90; Cl127 -0.06 -0.09 17.22; Cl128 2.55 1.83 17.17"}, {"state": "TiCl₄", "formula": "TiCl₄", "bonded_neighbours_Å": {"Ti1": "Cl3 2.17, Cl4 2.17, Cl5 2.17, Cl2 2.17"}, "bader_charges_e": {"Ti1": 2.03, "Cl2": -0.51, "Cl3": -0.51, "Cl4": -0.51, "Cl5": -0.51}, "homo_lumo_gap_eV": {"r²SCAN+rVV10": 4.08, "HSE06-D3(BJ)": 5.12}, "positions_Å": "Ti1 8.07 8.01 7.99; Cl2 9.58 6.68 7.18; Cl3 6.42 6.84 8.79; Cl4 8.94 9.21 9.58; Cl5 7.33 9.32 6.42"}]}, "notes_on_the_results": {"doubts": ["Binding on this face swings with the number of layers. On the bare slab, split water is bound about 0.1 eV (8%) more strongly than the mean for six and seven layers, and NH₃ within 2% of it. The slab's highest filled level lies in its lower half, about 0.3 eV inside the upper half's gap."]}, "run_times": ["r²SCAN+rVV10 relaxation in our DFT code, with the learned potential PET-MAD choosing the steps, 4 runs (126 to 128 atoms): 40 to 94 s each on 16 vCPUs (AMD EPYC).", "r²SCAN+rVV10 single point in our DFT code, with a search for lower electronic states, 4 runs (126 to 128 atoms): 87 to 282 s each on 16 vCPUs (AMD EPYC, Intel Xeon).", "search for low forms with the learned potential PET-MAD and D3(BJ), 4 runs (128 to 129 atoms): 1,259 to 6,318 s each on 16 vCPUs (AMD EPYC).", "search for low forms with the learned potential PET-MAD and D3(BJ) (126 atoms): 2,694 s on 32 vCPUs (AMD EPYC).", "rev-vdW-DF2 single point in our DFT code, with a search for lower electronic states, 2 runs (126 to 128 atoms): 41 to 109 s each on 16 vCPUs (AMD EPYC, Intel Xeon).", "RPBE single point in our DFT code, with a search for lower electronic states, 2 runs (126 to 128 atoms): 26 to 70 s each on 16 vCPUs (AMD EPYC).", "HSE06-D3(BJ) single point in our DFT code, with a search for lower electronic states (126 atoms): 19 s on one H200.", "ωB97M-V single point in our DFT code, with a search for lower electronic states (126 atoms): 35 s on one H100.", "search for a molecule's low forms with the learned potential OrbMol-v2, 2 runs (5 to 7 atoms): 16 to 17 s each on 8 vCPUs (AMD EPYC, Intel Xeon).", "r²SCAN+rVV10 relaxation of a molecule in our DFT code, with the learned potential OrbMol-v2 choosing the steps, 2 runs (5 to 7 atoms): 15 to 18 s each on 16 vCPUs (AMD EPYC).", "r²SCAN+rVV10 single point of a molecule in our DFT code, with a search for lower electronic states, 2 runs (5 to 7 atoms): 44 to 52 s each on 8 vCPUs (AMD EPYC).", "rev-vdW-DF2 single point of a molecule in our DFT code, with a search for lower electronic states, 2 runs (5 to 7 atoms): 26 to 27 s each on 8 vCPUs (AMD EPYC).", "RPBE single point of a molecule in our DFT code, with a search for lower electronic states, 2 runs (5 to 7 atoms): 11 to 12 s each on 8 vCPUs (AMD EPYC).", "HSE06-D3(BJ) single point of a molecule in our DFT code, with a search for lower electronic states (7 atoms): 8 s on one H200.", "ωB97M-V single point of a molecule in our DFT code, with a search for lower electronic states, 2 runs (5 to 7 atoms): 16 to 18 s each on one H200.", "HSE06-D3(BJ) single point in our DFT code, with a search for lower electronic states (128 atoms): 873 s on 16 vCPUs (Intel Xeon).", "ωB97M-V single point in our DFT code, with a search for lower electronic states (128 atoms): 4,416 s on 16 vCPUs (Intel Xeon).", "HSE06-D3(BJ) single point of a molecule in our DFT code, with a search for lower electronic states (5 atoms): 10 s on one H100."]}